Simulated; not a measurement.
{"formula": "K2SiO3", "space_group": "P2_1/c", "property": "relaxed structure and ground state", "method": {"name": "PBE0", "program": "dft", "in_general": "The crystal is relaxed with density functional theory in a plane-wave PAW code, using PBE0, a hybrid functional with a quarter of exact exchange, with spin. DFT starts from a learned potential's guess (PET-MAD or PET-OMat) where that lies near the starting structure, and from the starting structure too where the guess goes far. A few collinear magnetic orders are tried wherever a moment survives, and the relaxation keeps the starting symmetry unless such an order lowers it. All this is at 0 K, for perfectly ordered crystals, without zero-point energy, spin–orbit coupling, a Hubbard U or long-range dispersion forces. Here r²SCAN relaxes each crystal first and searches its magnetic orders. PBE0 then relaxes it again on a coarser k-mesh, and its energy is corrected to the usual mesh by the change that r²SCAN shows between the two. In HSE06, where we tested it, that leaves an error of about 2 meV per atom in an insulator, and up to 20 in a metal. Where both functionals give a crystal no moments and a gap of over 0.15 eV, and r²SCAN shows that the coarser mesh displaces its structure, that is corrected in the same way."}, "values": {"volume_Å3_per_atom": 17.24, "density_g_per_cm3": 2.48, "formation_energy_eV_per_atom": -2.407, "band_gap_eV": 6.17, "least_direct_gap_eV": 6.17, "magnetic_order": "none"}, "structure": {"cell": {"a": 6.267, "b": 13.196, "c": 15.787, "beta": 108.09}, "sites": [["K", "4e", 0.0004, 0.0971, 0.4182], ["K", "4e", 0.0904, 0.133, 0.864], ["K", "4e", 0.1232, 0.6796, 0.2969], ["K", "4e", 0.2747, 0.5825, 0.5249], ["K", "4e", 0.3623, 0.5139, 0.7867], ["K", "4e", 0.4524, 0.6702, 0.986], ["Si", "4e", 0.1566, 0.1392, 0.6415], ["Si", "4e", 0.2727, 0.1404, 0.1103], ["Si", "4e", 0.4574, 0.2348, 0.2941], ["O", "4e", 0.0787, 0.6071, 0.8471], ["O", "4e", 0.1089, 0.0499, 0.1186], ["O", "4e", 0.1204, 0.2535, 0.5928], ["O", "4e", 0.2914, 0.7443, 0.6441], ["O", "4e", 0.2629, 0.0641, 0.5859], ["O", "4e", 0.2886, 0.1859, 0.3413], ["O", "4e", 0.3429, 0.158, 0.7428], ["O", "4e", 0.3984, 0.127, 0.0372], ["O", "4e", 0.4667, 0.1597, 0.2095]], "relaxed_in": "PBE0", "starting_structure": "a measured one from the Crystallography Open Database", "before_relaxation": {"space_group": "P2_1/c", "cell": {"a": 6.27, "b": 12.808, "c": 15.788, "beta": 107.47}, "sites": [["K", "4e", 0.0203, 0.1136, 0.4194], ["K", "4e", 0.1092, 0.1185, 0.8619], ["K", "4e", 0.1189, 0.6938, 0.3005], ["K", "4e", 0.2738, 0.5856, 0.5283], ["K", "4e", 0.3442, 0.5062, 0.7802], ["K", "4e", 0.4253, 0.645, 0.9961], ["Si", "4e", 0.1718, 0.1206, 0.6372], ["Si", "4e", 0.2729, 0.1506, 0.1034], ["Si", "4e", 0.467, 0.245, 0.2875], ["O", "4e", 0.0604, 0.5869, 0.8501], ["O", "4e", 0.1018, 0.0627, 0.1131], ["O", "4e", 0.1327, 0.2363, 0.5846], ["O", "4e", 0.28, 0.7324, 0.655], ["O", "4e", 0.2825, 0.0426, 0.5838], ["O", "4e", 0.3049, 0.1966, 0.3375], ["O", "4e", 0.3492, 0.1441, 0.7373], ["O", "4e", 0.3991, 0.1306, 0.0325], ["O", "4e", 0.4681, 0.1689, 0.2026]]}}, "measured": ["Measured at an unlisted temperature: a = 6.270 Å, b = 12.808 Å, c = 15.788 Å and β = 107.47° (Revue de Chimie Minerale 18, 593, 1981; COD 1530995). The relaxed volume is 2.6% larger. In the measured cell, the relaxed fractional coordinates put the farthest atom 0.42 Å from its measured place."], "notes_on_the_results": {"notes": ["Relaxed K₂SiO₃: space group P2_1/c, 72 atoms in the primitive cell, 17.24 Å³ per atom, 2.48 g/cm³", "Neighbours: K1 has 6 O at 2.68 to 3.34 Å and 2 Si at 3.32 and 3.40 Å [2 more O at 3.89 to 3.99 Å]. K2 has 6 O at 2.77 to 3.19 Å. K3 has 7 O at 2.62 to 3.38 Å and 2 Si at 3.29 Å [1 more O at 3.52 Å]. K4 has 6 O (5 at 2.60 to 2.86 and 1 at 3.38 Å), 1 Si at 3.24 Å and 1 K at 3.35 Å [1 more O at 3.84 Å]. K5 has 6 O at 2.58 to 2.86 Å. K6 has 5 O at 2.71 to 3.17 Å [1 more O at 3.46 Å]. Si1, Si2 and Si3 have 4 O at 1.60 to 1.68 Å [SiO₄ tetrahedron, angles 103 to 117°]. O1, O4 and O6 have 1 Si at 1.60 to 1.61 Å and 5 K at 2.58 to 3.19 Å. O2 has 1 Si at 1.61 Å and 5 K at 2.70 to 2.83 Å. O3 has 2 Si at 1.67 and 1.68 Å (134° apart) and 4 K (1 at 2.79 and 3 at 3.34 to 3.46 Å). O5 has 1 Si at 1.60 Å and 4 K (1 at 2.66, 2 at 2.68 and 1 at 2.77 Å). O7 and O9 have 2 Si at 1.68 Å (130 to 131° apart) and 2 K at 2.62 to 2.85 Å. O8 has 1 Si at 1.60 Å and 5 K (4 at 2.60 to 2.89 and 1 at 3.38 Å). The shortest Si–Si distance is 3.04 Å.", "Formation energy: −2.407 eV per atom, from bcc K (space group Im-3m), Si (space group Fd-3m) and O₂ molecules.", "Magnetism: no moments.", "r²SCAN had relaxed the crystal to 16.69 Å³ per atom.", "Band gap (PBE0): 6.17 eV, direct, at Γ. The valence bands are as high at the zone-boundary point k = (0, 0.5, 0.5), to within 0.01 eV. On this structure r²SCAN's gap is 4.39 eV, and direct. Here k is in the reciprocal axes of the conventional cell."]}, "run_times": {"this_calculation": ["The learned potential PET-MAD, first guess at the structure, which DFT may not use (72 atoms): 20 s on 4 vCPUs (AMD EPYC).", "r²SCAN single point, 3 runs (72 atoms): from 49 s (45 k-points) to 68 s (8 k-points, spin-polarised) on 16 vCPUs, summing to 3.0 min.", "r²SCAN single point (72 atoms, 4 k-points): 19 s on 4 vCPUs (AMD EPYC).", "r²SCAN relaxation (72 atoms, 8 k-points, 5 steps): 34 s on 16 vCPUs (Intel Xeon).", "PBE0 relaxation (72 atoms, 4 k-points, 8 steps): 4.1 min on 32 vCPUs (AMD EPYC).", "r²SCAN single point with band energies, 2 runs (72 atoms, 8 k-points): 38 s (bands at 28 k-points) and 38 s (bands at 10 k-points) on 16 vCPUs (AMD EPYC).", "PBE0 single point with band energies (72 atoms, 4 k-points, bands at 1 k-point): 89 s on 32 vCPUs (Intel Xeon).", "Together these used 4.3 vCPU-hours."]}}